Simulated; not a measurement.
{"formula": "CaGeSe2", "space_group": "Pm", "property": "relaxed structure and formation energy", "method": {"name": "r²SCAN+rVV10", "program": "dft", "known_error": "On compounds with a large volume per atom in our tests, it missed measured formation enthalpies by 0.06 eV per atom and volumes by 1.7% on average. Its competing phases and elements may have used any of our builds. Put on one zero, their energies agreed within 0.13 meV per atom in nine of ten, but about one magnetic run in fifty ended in another state."}, "notes": ["A learned potential took the relaxation's first steps, and DFT finished it. No distortion of lower symmetry was looked for, except any that an order of spins or orbitals brings, so the crystal may be unstable against one.", "The hull is built from a list of measured and predicted phases of these elements, in the same method. Most of those were relaxed by a learned potential and then loosely by DFT, which in a few left the potential's cell as it was.", "A label such as Se1 counts that element's sites, in the structure's order.", "The formation energy is relative to fcc Ca, diamond Ge and trigonal Se.", "Our list of phases has no other structure of this formula, so none was compared."], "caution": "Some of these results are doubtful; see the notes after them.", "values": {"formation_energy_eV_per_atom": -1.252, "energy_above_hull_meV_per_atom": 37, "cohesive_energy_eV_per_atom": 4.17, "band_gap_eV": 0.95, "gap_is_direct": true, "least_direct_gap_eV": 0.95, "density_g_per_cm3": 4.49, "volume_Å3_per_atom": 25.05, "magnetic_order": "none", "dimensions_of_bonding": 3, "is_polar": true, "nearest_neighbours_Å": {"Ge–Se": 2.59, "Ca–Se": 2.91}, "neighbours": {"Ca": "6 Se (2 at 2.91, 3 at 2.93 and 1 at 2.96 Å) [CaSe₆ octahedron, angles 84 to 94°]", "Ge": "6 Se (3 at 2.59 to 2.65 and 3 at 3.24 to 3.31 Å) [GeSe₃ trigonal pyramid]", "Se1": "4 Ge (2 at 2.65 and 2 at 3.24 Å) and 2 Ca at 2.93 and 2.96 Å", "Se2": "1 Ge at 2.59 Å and 4 Ca (2 at 2.91 and 2 at 2.93 Å)"}, "shortest_distances_of_other_pairs_Å": {"Ca–Ge": 3.9}, "lowest_mixture_of_other_formulas": [{"formula": "CaSe", "space_group": "Fm-3m", "share_of_atoms": 0.5, "formation_energy_eV_per_atom": -2.337, "structure_is_from": "the Materials Project"}, {"formula": "GeSe", "space_group": "R-3m", "share_of_atoms": 0.5, "formation_energy_eV_per_atom": -0.242, "structure_is_from": "Alexandria"}], "energy_above_that_mixture_meV_per_atom": 37}, "structure": {"cell": {"a": 4.203, "b": 4.056, "c": 5.879, "beta": 91.19}, "sites": [["Ca", "1a", 0, 0, 0], ["Ge", "1b", 0.4433, 0.5, 0.5369], ["Se", "1a", 0.0406, 0, 0.5036], ["Se", "1b", 0.4957, 0.5, 0.9758]], "relaxed_in": "r²SCAN+rVV10", "before_relaxation": {"source": "a calculated one from the Alexandria database", "space_group": "Pm", "cell": {"a": 4.23, "b": 4.097, "c": 5.927, "beta": 91.09}, "sites": [["Ca", "1a", 0, 0, 0], ["Ge", "1b", 0.4454, 0.5, 0.5353], ["Se", "1a", 0.0355, 0, 0.504], ["Se", "1b", 0.4957, 0.5, 0.9791]]}}, "notes_on_the_results": {"notes": ["Through its 6 Se, Ca shares edges with 4 Ca and 8 Ge, and corners with 6 Ca (Ca–Se–Ca 173 to 174°). Through its 6 Se, Ge shares edges with 8 Ca and 4 Ge, and corners with 6 Ge (Ge–Se–Ge 166 to 171°).", "The GeSe in the mixture lies 29 meV per atom below a measured form, which is in space group Pnma (COD 1528768).", "The relaxed crystal is itself among the listed phases, one from Alexandria.", "No moments survive from a start with parallel spins.", "The band gap is direct, at a point near k = (0.5, 0.05, −0.5). Here k is in the reciprocal axes of the conventional cell.", "At its size, the gap in r²SCAN+rVV10 is typically 20 to 40% too narrow, by our tests, and can be under half the real one."]}, "run_times": {"relaxation_and_ground_state": ["The learned potential PET-MAD, first guess at the structure, which DFT may not use (4 atoms): 9 s on 4 vCPUs (Intel Xeon).", "r²SCAN+rVV10 single point, 2 runs (4 atoms): 7 s (96 k-points, spin-polarised) and 19 s (392 k-points) on 4 vCPUs (Intel Xeon).", "r²SCAN+rVV10 relaxation (4 atoms, 96 k-points, 6 steps): 12 s on 4 vCPUs (Intel Xeon 6975P-C).", "r²SCAN+rVV10 single point with band energies, 4 runs (4 atoms, 96 k-points): from 6 s (bands at 34 k-points) to 11 s (bands at 39 k-points) on 4 vCPUs, summing to 30 s.", "Together these used 5.1 vCPU-minutes."]}}